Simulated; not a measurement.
{"film": "amorphous InGaZnO₄", "defect": "one H in an oxygen vacancy", "method": "Plane-wave PAW DFT in VASP 6.6.1, with the potentials In_d, Ga_d_GW, Zn, O and H, at 450 eV, in a periodic amorphous cell of about 72 metal atoms, made self-consistent at the one k-point (¼, ¼, ¼). Each run begins with a rough one in PBEsol, which in a charged cell gives a BRMIX warning, as it starts from neutral atoms. Every run is a single point at a structure that r²SCAN relaxed in our DFT code, in a cell that a learned potential had quenched. A defect's structure is a minimum from a search about one site. It needn't be the lowest there, nor its charge the stable one. The cell has one defect for about 100 O, and a uniform background cancels any charge. Its O are matched to the perfect film's by the least movement, which also names any vacant site, and a distance from the defect is from the nearest of that site and its H. r²SCAN and LAK are meta-GGAs, and HSE06 is a screened hybrid. A shift is a core electron's binding energy, as XPS sees it, less its element's mean in the perfect cell. An initial-state shift has no hole, and is that of the depth of r²SCAN's 1s level, for the metals too. A shift with the hole comes from the cost in total energy of taking an electron from one atom's O 1s, In 3d, Ga 2p or Zn 2p shell and out of the cell, while the valence electrons relax, without spin, and the atoms and the other core electrons are held. That cost less the 1s level's depth is set against its mean over eight O, or two atoms of that metal, drawn at random from the perfect cell, and the difference is added to the initial-state shift. A defect's cell is aligned with the perfect one on the levels of the half of the atoms that lie furthest from the defect. The atoms described are any hydroxyl's O, the nearest metal to any H on metal and, where electrons are trapped, the nearby metal or pair of metals whose spheres gain most s electrons in r²SCAN. Beside an H, those must also match the metals that hold the electrons in our DFT code. If that leaves no O or no metal, the most changed one is added, which is that within 4 Å whose 1s level the defect moves most, up or down. In, Ga and Zn count as bonded to O within 2.65, 2.35 and 2.5 Å, and to H within 2.45, 2.2 and 2.25, and H to O within 1.3.", "film's_making": "The film is modelled by 8 cubic, periodic and stoichiometric cells of 168 atoms, with no surface and no hydrogen of their own. A learned potential cooled each from a melt, at 10 K/ps from 1,900 to 700 K, at no pressure. r²SCAN relaxed the cells to zero pressure, though a cube keeps a shear stress of about 1 GPa, and aged them: it put a vacancy (neutral, and +2) or a proton at each O, or a hydride beside each metal atom, relaxed, undid that and relaxed again, and kept any form that was over 0.04 eV lower with no O–O or metal–metal bond. A wider search can still find lower ones. A sputtered or ALD film isn't made so, and its structure may differ.", "known_errors": "An initial-state shift can have the wrong sign beside a defect: in our first 450 or so defects, r²SCAN's hole added 0.4 to 1.0 eV at a hydroxyl, and took 0.3 to 1.0 eV from a metal with trapped electrons, 0.2 ± 0.1 from a hydride's metal and 0.1 ± 0.2 from an O beside a vacancy. Beside a charged defect that was alone, with no free carriers, the shifts would be roughly 0.2 eV higher for each positive charge and lower for each negative one, which can be 100% of them, and that isn't added. The few drawn atoms leave the zero of the shifts with a hole unsure by about 0.04 eV, or 8% of a shift of 0.5 eV. In five defects' cells, a cutoff of 600 eV or four k-points moved r²SCAN's shifts by at most 0.01 eV, or 2% of their mean size. Between gases, such shifts were within about 5% of those of PySCF with all electrons, though each metal had only two or three gases. No larger cell was tried, and no second code has repeated a film.", "lab_check": "Against hydroxyls' measured O 1s shifts in eight crystalline hydroxides and oxyhydroxides, r²SCAN's were 14% (0.16 eV) off on average, mostly too small, which passes our bar of 25%. LAK's and HSE06's were 12% off. In amorphous InGaZnO₄, ZnGa₂O₄ and ZnAl₂O₄, seven separations of O 1s from a metal's line, less the same in that metal's own oxide, were 92% (0.23 eV) off in r²SCAN, which misses that bar, though the sources themselves scatter by 0.1 to 0.3 eV. The shifts of metal–metal bonds in GaSe and InSe had the right sign and were 33% too small, but are too few for a test. No shift at a vacancy or a hydride was checked.", "series": "XPS shifts: single H atoms in oxygen vacancies in amorphous InGaZnO₄", "cell": {"name": "cell 8, site 160", "atoms_with_no_defect": "In24 Ga24 Zn24 O96", "side_Å": 12.92, "film's_density_g/cm³": 5.84}, "charge": "+1", "hydrogen_is": "H on metal", "metals_about_the_vacant_site_in_the_perfect_film": "InZn3", "atoms_within_4_Å_of_the_defect_or_described_below,_by_their_numbers_in_this_cell,_xyz_in_Å": "the vacant site: 0.16 0.24 0.10; H 167: 0.00 0.00 0.00; Zn 50: -1.51 0.24 0.74; Zn 58: 0.27 0.68 -1.85; In 9: 0.75 -1.66 0.98; Zn 53: 0.74 2.77 -0.01; O 103: -0.62 2.35 -1.24; O 77: -1.62 -1.89 0.81; O 82: 2.77 -0.84 0.64; O 164: 2.14 0.25 -2.03; O 141: 1.31 -2.41 -1.00; O 105: 1.76 2.19 1.70; O 92: -1.58 1.24 2.38; O 107: 0.49 -0.94 3.00; O 159: -3.13 0.72 -0.03; Ga 42: 2.76 -1.27 -1.18; Zn 60: -2.40 -2.25 -0.97; O 135: -0.89 0.36 -3.36; O 130: -1.21 -2.18 -2.46; Ga 47: -0.57 0.42 3.67; O 149: 2.41 3.07 -1.06; Ga 45: 0.52 -2.92 -2.59; Zn 54: 2.39 1.08 3.24", "atoms": [{"line": "O 1s of atom 103", "is": "the most changed O within 4 Å", "neighbours_(and_how_many_O_each_metal_has)": "Zn at 1.88 Å (4 O), Zn at 1.98 Å (3 O), Zn at 2.04 Å (4 O), In at 2.49 Å (6 O)", "from_the_defect_Å": 2.61, "in_the_perfect_film": "Zn at 1.93 Å (5 O), Zn at 1.96 Å (4 O), Zn at 2.13 Å (4 O), In at 2.36 Å (6 O)", "moved_from_there_Å": 0.1, "initial-state_shift_in_r²SCAN_eV": 0.14, "of_which_the_change_from_the_perfect_film_eV": 0.64, "shift_with_the_hole_eV": {"r²SCAN": -0.18, "LAK": -0.21, "HSE06": -0.23}}, {"line": "Zn 2p of atom 50", "is": "the nearest metal to an H on metal", "neighbours": "O at 1.86, 1.92 and 2.14 Å; H at 1.70 Å; nearest metal In at 2.97 Å", "from_the_defect_Å": 1.7, "in_the_perfect_film": "O at 1.87, 1.92, 1.94 and 2.13 Å; nearest metal Zn at 3.05 Å", "moved_from_there_Å": 0.13, "initial-state_shift_in_r²SCAN_eV": 0.67, "of_which_the_change_from_the_perfect_film_eV": 1.1, "shift_with_the_hole_eV": {"r²SCAN": 0.3, "LAK": 0.28, "HSE06": 0.32}}], "other_atoms_within_4_Å": {"columns": "the atom (and its neighbours), its distance from the defect in Å, its initial-state shift in r²SCAN, and the change in that from the perfect film, in eV", "rows": ["Zn 58 (3 O and 1 H, was 4 O) 1.99 0.70 0.76", "In 9 (5 O and 1 H, was 6 O) 2.07 0.37 0.48", "Zn 53 (4 O, was 5 O) 2.59 0.40 0.42", "O 77 (InGaZn2) 2.62 0.75 0.25", "O 82 (In2Ga) 2.88 -0.39 0.17", "O 164 (GaZn2) 2.90 0.01 0.35", "O 141 (InGa2) 2.92 -0.01 0.23", "O 105 (InGaZn2) 2.98 0.34 0.19", "O 92 (InGaZn) 3.04 -0.05 0.22", "O 107 (In2Ga) 3.15 0.12 0.09", "O 159 (InZn2) 3.22 -0.48 0.21", "Ga 42 (4 O) 3.26 -0.21 0.14", "Zn 60 (4 O) 3.43 0.26 0.05", "O 135 (Ga2Zn) 3.49 0.13 0.05", "O 130 (Ga2Zn) 3.50 0.05 0.01", "Ga 47 (4 O) 3.66 -0.05 0.06", "O 149 (InZn3) 3.79 0.26 0.16", "Ga 45 (4 O) 3.94 -0.51 0.04", "Zn 54 (4 O) 3.94 0.17 0.10"]}, "initial-state_shifts_in_r²SCAN_of_the_cell's_95_O": {"mean_change_from_the_perfect_film_of_the_12_within_4_Å_eV": 0.21, "greatest_eV": {"here": 0.99, "at_the_same_sites_in_the_perfect_film": 0.99}, "number_over_+0.8_eV": {"here": 1, "at_the_same_sites_in_the_perfect_film": 1}}, "rough_addition_to_the_shifts_beside_the_defect_if_it_were_alone,_with_no_background_or_free_carriers,_as_a_point_charge_in_the_film's_calculated_static_permittivity_eV": 0.2, "mean_seconds_for_one_hole_on_16_vCPUs,_with_the_last_two_starting_from_r²SCAN's_orbitals": {"the start in PBEsol": 235, "r²SCAN": 364, "LAK": 440, "HSE06": 2468}, "run_times": ["r²SCAN ground state, with core levels and field gradients, in VASP, 2 runs (168 atoms): 456 to 492 s each on 16 vCPUs (AMD EPYC, Intel Xeon).", "single points with a core hole in r²SCAN, then LAK, then HSE06, in VASP, 2 runs (168 atoms): 2,662 to 4,353 s each on 16 vCPUs (AMD EPYC, Intel Xeon).", "LAK ground state, with core levels and field gradients, in VASP (168 atoms): 652 s on 16 vCPUs (Intel Xeon).", "HSE06 ground state, with core levels and field gradients, in VASP (168 atoms): 3,350 s on 16 vCPUs (Intel Xeon)."]}